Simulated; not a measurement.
{"formula": "Sc3Zn2Al3", "space_group": "Cmcm", "property": "orbital make-up of the electronic states", "method": {"name": "r²SCAN, with Löwdin's projections of the states", "program": "our DFT code", "known_error": "In our tests on 61 crystals, our DFT code and VASP agreed within 0.05 eV on a centre and 1 point on a share nine times in ten, but another choice of orbitals often changes a share by 10 to 60% of itself, and typically moves a centre by 0.1 eV, or by 0.3 for an early metal's d and 0.7 for a metal's p."}, "notes": ["Our DFT code projects the states on free atoms' orbitals, made orthogonal by Löwdin's method, and our own script averages over energy, so counts and shares are approximate.", "A shell's centre is the mean energy of the middle 80% of its filled states, over all its element's atoms, and its marks are the means around their 10% and 90% points. Its count includes its share of the bonds, so a formally empty shell has one too.", "In our tests against measurement (in arXiv:1505.05245 and arXiv:2007.11150), r²SCAN put the d states of Zn and Cd 1.6 to 3.2 eV too high.", "Energies are from the Fermi level, and states are counted down to −17 eV. A shell may have gaps between its marks, so its centre is a mean and needn't be a level. Weight in a distant band can pull a mark far out, and the centre too.", "Densities of states are of both spins, and are converged to about 5%, except beside narrow peaks and in dips. Those at the Fermi level are averaged over about 0.1 eV, so beside a steep edge they take in its tail.", "The rest of the states lies in shells that aren't named, such as most elements' outer s, or in no orbital, as between the atoms. Most metals' empty p shells aren't projected on, so their neighbours' counts and shares take in part of that weight.", "The d shell of Sc is wide enough to take in part of the neighbours' states, so its weight in the filled states and at the Fermi level can be too high."], "caution": "The crystal's structure or ground state is in some doubt; see the notes after the results.", "values": {"filled_shells": {"Sc 3d": {"electrons_per_atom": 1.9, "centre_eV": -1.47, "lower_mark_eV": -4.8, "upper_mark_eV": -0.2}, "Zn 3d": {"electrons_per_atom": 9.9, "centre_eV": -7.59, "lower_mark_eV": -7.8, "upper_mark_eV": -7.4}, "Al 3p": {"electrons_per_atom": 2.9, "centre_eV": -2.5, "lower_mark_eV": -6.3, "upper_mark_eV": -0.7}}, "states_at_the_fermi_level_per_eV_per_atom": 0.52, "mean_states_per_eV_per_atom_in_ranges_from_the_fermi_level": {"−1.5 to 0 eV": 0.62, "−0.3 to 0 eV": 0.58, "0 to 0.3 eV": 0.66, "0 to 1.5 eV": 0.58}, "shares_at_the_fermi_level_percent": {"Sc 3d": 68, "Al 3p": 18, "Zn 3d": 1, "the rest": 13}, "states_at_the_fermi_level_per_eV_per_atom_of_its_element": {"Sc 3d": 0.96, "Zn 3d": 0.017, "Al 3p": 0.25}}, "structure": {"cell": {"a": 4.227, "b": 10.1, "c": 13.974}, "sites": [["Sc", "4c", 0, 0.1527, 0.25], ["Sc", "8f", 0, 0.418, 0.1113], ["Zn", "8f", 0, 0.2889, 0.6053], ["Al", "4c", 0, 0.8638, 0.25], ["Al", "8f", 0, 0.1163, 0.0412]], "relaxed_in": "r²SCAN", "starting_structure": "a calculated one from the Alexandria database"}, "ground_state": {"method": "r²SCAN", "program": "our DFT code", "energy_above_hull_meV_per_atom": 47, "magnetic_order": "ferromagnetic", "kind_of_order_is_decided_in_this_method": false}, "notes_on_the_results": {"notes": ["Within 1.5 eV of the Fermi level the density of states, per eV and atom and averaged over about 0.1 eV, is highest (0.75) at +0.25 eV. Within 1.5 eV of the Fermi level it is lowest (0.43) at +0.75 eV.", "The remaining notes are on the crystal's structure and ground state.", "The magnetic order is undecided, since a rougher run with opposed spins, which are slight within the atomic spheres, ended near or below parallel spins and wasn't followed up. DFT often gives a metal weak moments that the real one lacks, so this one's may not be real."]}, "run_times": {"this_property": ["Our DFT code, r²SCAN single point with density of states (16 atoms, 243 k-points, 1,445-point k-mesh for the density of states, spin-polarised): 81 s on 16 vCPUs (AMD EPYC)."]}}